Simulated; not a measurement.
{"formula": "Zr2Au3Zn3", "space_group": "R3m", "property": "relaxed structure and formation energy", "method": {"name": "r²SCAN", "program": "our DFT code", "known_error": "On alloys and other crystals with few anions or none in our tests, it missed measured formation enthalpies by 0.05 eV per atom and volumes by 1.5% on average. Its competing phases and elements may have used any of our builds. Put on one zero, their energies agreed within 0.13 meV per atom in nine of ten, but about one magnetic run in fifty ended in another state."}, "notes": ["A learned potential took the relaxation's first steps, and DFT finished it. No distortion of lower symmetry was looked for, except any that an order of spins or orbitals brings, so the crystal may be unstable against one.", "The values with spin–orbit coupling rest on a further run, with no atom moved. All the others leave it out. In our tests on six compounds, our DFT code and VASP differed by 0.01 eV per atom on average in the coupling's effect on the formation energy.", "The hull is built from a list of measured and predicted phases of these elements, in the same method. Most of those were relaxed by a learned potential and then loosely by DFT, which in a few left the potential's cell as it was.", "In our tests the cohesive energies of 22 transition metals missed by 0.4 eV per atom on average, and a compound carries its elements' errors in proportion.", "The states at the Fermi level are averaged over about 0.1 eV.", "A label such as Zr1 counts that element's sites, in the structure's order.", "The formation energy is relative to ω-Zr (lower in r²SCAN than its usual form), fcc Au and hcp Zn.", "Our list of phases has no other structure of this formula, so none was compared."], "structure": {"cell": {"a": 4.613, "c": 22.637}, "sites": [["Zr", "3a", 0, 0, 0], ["Zr", "3a", 0, 0, 0.5006], ["Au", "3a", 0, 0, 0.122], ["Au", "3a", 0, 0, 0.6282], ["Au", "3a", 0, 0, 0.8747], ["Zn", "3a", 0, 0, 0.2518], ["Zn", "3a", 0, 0, 0.3759], ["Zn", "3a", 0, 0, 0.7498]], "relaxed_in": "r²SCAN", "before_relaxation": {"source": "a calculated one from the Alexandria database", "space_group": "R3m", "cell": {"a": 4.653, "c": 22.885}, "sites": [["Zr", "3a", 0, 0, 0], ["Zr", "3a", 0, 0, 0.4998], ["Au", "3a", 0, 0, 0.1219], ["Au", "3a", 0, 0, 0.6275], ["Au", "3a", 0, 0, 0.8752], ["Zn", "3a", 0, 0, 0.2515], ["Zn", "3a", 0, 0, 0.3753], ["Zn", "3a", 0, 0, 0.7494]]}}, "values": {"formation_energy_eV_per_atom": -0.444, "energy_above_hull_meV_per_atom": 25, "cohesive_energy_eV_per_atom": 3.7, "band_gap_eV": 0.0, "states_at_fermi_level_per_eV_per_atom": 0.21, "unenhanced_sommerfeld_coefficient_mJ_per_K2_per_mol_of_atoms": 0.5, "density_g_per_cm3": 11.58, "volume_Å3_per_atom": 17.38, "magnetic_order": "none", "formation_energy_with_spin_orbit_eV_per_atom": -0.465, "band_gap_with_spin_orbit_eV": 0.0, "states_at_fermi_level_with_spin_orbit_per_eV_per_atom": 0.22, "dimensions_of_bonding": 3, "is_polar": true, "nearest_neighbours_Å": {"Au–Zn": 2.75, "Zr–Au": 2.76, "Zn–Zn": 2.81}, "neighbours": {"Zr1": "5 Au (1 at 2.76, 3 at 2.80 and 1 at 2.84 Å) and 9 Zn (3 at 2.83, 3 at 3.24 and 3 at 3.26 Å)", "Zr2": "7 Au (3 at 2.82, 3 at 2.85 and 1 at 2.89 Å) and 7 Zn (1 at 2.82, 3 at 3.27 and 3 at 3.28 Å)", "Au1": "4 Zr (1 at 2.76 and 3 at 2.85 Å), 7 Zn (3 at 2.80, 1 at 2.94 and 3 at 3.21 Å) and 3 Au at 3.30 Å", "Au2": "7 Zn (1 at 2.75, 3 at 2.84 and 3 at 3.23 Å), 4 Zr (3 at 2.80 and 1 at 2.89 Å) and 3 Au at 3.31 Å", "Au3": "4 Zr (3 at 2.82 and 1 at 2.84 Å), 4 Zn (1 at 2.83 and 3 at 2.84 Å) and 6 Au (3 at 3.30 and 3 at 3.31 Å)", "Zn1": "1 Zn at 2.81 Å, 7 Au (6 at 2.84 and 1 at 2.94 Å) and 6 Zr (3 at 3.24 and 3 at 3.28 Å)", "Zn2": "4 Zn (1 at 2.81 and 3 at 2.82 Å), 4 Zr (1 at 2.82 and 3 at 2.83 Å) and 6 Au (3 at 3.21 and 3 at 3.23 Å)", "Zn3": "5 Au (1 at 2.75, 3 at 2.80 and 1 at 2.83 Å), 3 Zn at 2.82 Å and 6 Zr (3 at 3.26 and 3 at 3.27 Å)"}, "lowest_mixture_of_other_formulas": [{"formula": "Zr3Au4Zn2", "space_group": "C2/m", "share_of_atoms": 0.643, "formation_energy_eV_per_atom": -0.575, "structure_is_from": "Alexandria"}, {"formula": "AuZn3", "space_group": "Pm-3n", "share_of_atoms": 0.214, "formation_energy_eV_per_atom": -0.18, "structure_is_from": "the Materials Project"}, {"formula": "ZrAuZn2", "space_group": "Cmcm", "share_of_atoms": 0.143, "formation_energy_eV_per_atom": -0.426, "structure_is_from": "Alexandria"}], "energy_above_that_mixture_meV_per_atom": 25}, "notes_on_the_results": {"notes": ["No lower state came from starting with parallel spins."]}, "run_times": {"relaxation_and_ground_state": ["The learned potential PET-MAD, first guess at the structure, which DFT may not use (8 atoms): 16 s on 4 vCPUs (AMD EPYC).", "Our DFT code, r²SCAN single point, 5 runs (8 atoms): from 8 s (256 k-points, light settings) to 22 s (864 k-points) on 4 vCPUs (AMD EPYC), summing to 73 s.", "Our DFT code, r²SCAN relaxation (8 atoms, 256 k-points, 5 steps): 28 s on 4 vCPUs (AMD EPYC).", "Our DFT code, r²SCAN single point with band energies (8 atoms, 392 k-points, bands at 154 k-points): 53 s on 4 vCPUs (AMD EPYC).", "Our DFT code, r²SCAN single point with density of states (8 atoms, 196 k-points, 1,568-point k-mesh for the density of states): 25 s on 4 vCPUs (AMD EPYC).", "Our DFT code, r²SCAN+SOC single point with density of states (8 atoms, 196 k-points, 1,568-point k-mesh for the density of states): 25 s on 16 vCPUs (AMD EPYC).", "Together these used 20 vCPU-minutes."]}}